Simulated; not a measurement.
{"reaction": "Pd(MeCp)(allyl) → Pd(MeCp) + allyl", "what": "Loss of allyl from (allyl)(methylcyclopentadienyl)palladium as a radical, in the gas", "ligands": {"MeCp": "methylcyclopentadienyl", "allyl": "allyl"}, "about": "Each species is calculated as one uncharged molecule in vacuum, in its lowest form found, whatever its form in a real solid, liquid or vapour. Molecules are chosen to fill series, and some have never been made.", "series": ["Loss of allyl from M(MeCp)(allyl) as a radical, in the gas", "Loss of allyl from Pd(allyl)Z as a radical, in the gas"], "method": {"program": "The DFT code, in Gaussian basis sets, with all electrons and scalar relativity (X2C).", "structures": "Shapes, conformers and spins were searched with the learned potential OrbMol-v2. The lowest few of each spin were then relaxed in PBE0-D3(BJ), which also gave the harmonic vibrations. That used x2c-TZVPPall on C and H, and the energies' basis on other atoms.", "energies": "Single points on those structures, each with a search for lower electronic states, in x2c-TZVPPall (quadruple zeta from K on) with added diffuse functions, and with no counterpoise correction. Open shells are unrestricted, and so is a singlet where that lowers it. Each species has the spin that is lowest in ωB97M-V, which is the main method. ωB97M(2) is a double hybrid. Its second-order term can fail badly for a partly filled d shell, above all in the first row.", "CCSD(T)": "On restricted Hartree–Fock orbitals, in x2c-TZVPPall, plus MP2's change on going to x2c-QZVPPall with added diffuse functions. Hf to Hg instead have cc-pwCVTZ-PP and cc-pwCVQZ-PP, with core potentials. The valence is correlated, with any shells just under it, and the rest is frozen. It isn't extrapolated to a complete basis. Where CCSD(T)'s reference wasn't Hartree–Fock's lowest determinant, both runs of MP2 kept that reference, by maximum overlap. ", "thermal_terms": "An ideal gas at 1 bar, of rigid rotors with PBE0-D3(BJ)'s unscaled harmonic vibrations. The entropy of modes under about 100 cm⁻¹ is damped by Grimme's formula. Only one conformer counts, so entropies and free energies of floppy molecules are rough. All the methods share these terms, and the spin–orbit shift.", "charges_and_bond_orders": "Intrinsic charges and spin populations come from the DFT code's own form of intrinsic atomic orbitals, and bond orders are Wiberg–Mayer indices in similar orbitals.", "spin_orbit_coupling": "Its shift is that of self-consistent two-component PBE0, in a triple-zeta basis with spin–orbit core potentials on heavy atoms. A light degenerate radical has its first-order lowering instead, and a free F, Cl or Br atom has its hydride's shift plus that lowering (an atom's from the DFT code's built-in PBE atom)."}, "check_against_measurements": "This reaction counts as unchecked, as the check had too few cases like it. On 30 measured transition metals' bond enthalpies (nearly all to F, Cl or methyl, and none of them to Zr or Hf), ωB97M-V is off by a mean of 18 kJ/mol (4.8%), and passes the marks that were set beforehand.", "check_of_the_search": "Of 139 random reactions that were searched again, with 2.5 times the effort and other random starts, 0 of 263 species and 2 of 32 saddles came out over 4 kJ/mol lower. The largest fall in a barrier was 41 kJ/mol (13%). The reaction enthalpies moved by a mean of 0.1 kJ/mol (0.04%). That leaves out 1 whose repeat hadn't ended.", "doubts": ["Some of these results are doubtful; see the notes after them."], "products_less_reactants": {"enthalpy_at_298_K_kJ_per_mol": {"ωB97M-V": 279.7, "PBE0-D3(BJ)": 292.5, "r²SCAN-D4": 307.2, "ωB97M(2)": 327.5, "CCSD(T)": 329.2}, "agreement": "The 5 values agree on its sign. They span 49 kJ/mol, or 18% of ωB97M-V's.", "its_parts_kJ_per_mol": {"ωB97M-V electronic energy": 295.7, "spin–orbit shift": -1.4, "PBE0-D3(BJ) zero-point energy": -19.4, "heating to 298 K": 4.8}, "PBE0-D3(BJ)_entropy_at_298_K_J_per_mol_K": 206, "ωB97M-V_Gibbs_energy_at_1_bar_kJ_per_mol": {"298 K": 218, "500 K": 176, "700 K": 135}, "D3(BJ)_dispersion's_part_of_PBE0's_value_kJ_per_mol": 14.1}, "the_broken_bond_in_PBE0-D3(BJ)": {"ligand": "allyl", "binds": "by 3 of its 3 possible donor atoms", "distances_Å": {"Pd–C": [2.066, 2.117, 2.122]}, "sum_of_those_bonds'_orders": 1.32, "ligand's_intrinsic_charge_e": -0.22, "ligand's_Bader_charge_e": -0.08, "electronic_energy_to_part_the_unrelaxed_fragments_kJ_per_mol": 357, "their_relaxation_afterwards_kJ_per_mol": {"the rest": -1, "the ligand": -46}}, "ceilings_on_the_rate": {"method": "A rough ceiling, as no path was searched: the equilibrium constant, times the rate at which the two products would rejoin if every collision of hard spheres 5 Å across did so, and at most kT/h. A barrier to rejoining, a change of spin or the need to line up makes the real rate lower, perhaps by powers of ten. It's the forward rate alone, in the high-pressure limit, so a small molecule at a reactor's pressure can be far slower, and a surface far faster. The rates aren't checked against measurements, and an error of 10 kJ/mol changes one 8-fold at 300 °C. The methods share their entropies, whose error can be tenfold too, and isn't in the spread.", "200 °C": {"log10_of_the_rate_per_s": {"ωB97M-V": -10.3, "PBE0-D3(BJ)": -11.7, "r²SCAN-D4": -13.3, "ωB97M(2)": -15.6, "CCSD(T)": -15.7}, "spread_across_methods_in_powers_of_ten": 5.5, "in_ωB97M-V": {"set_by": "the products' parting", "ΔH_kJ_per_mol": 279, "log10_of_the_prefactor_of_exp(−ΔH/RT)_per_s": 20.6}}, "300 °C": {"log10_of_the_rate_per_s": {"ωB97M-V": -4.9, "PBE0-D3(BJ)": -6.1, "r²SCAN-D4": -7.4, "ωB97M(2)": -9.3, "CCSD(T)": -9.4}, "spread_across_methods_in_powers_of_ten": 4.5, "in_ωB97M-V": {"set_by": "the products' parting", "ΔH_kJ_per_mol": 279, "log10_of_the_prefactor_of_exp(−ΔH/RT)_per_s": 20.5}}, "400 °C": {"log10_of_the_rate_per_s": {"ωB97M-V": -1.2, "PBE0-D3(BJ)": -2.2, "r²SCAN-D4": -3.3, "ωB97M(2)": -4.9, "CCSD(T)": -5.0}, "spread_across_methods_in_powers_of_ten": 3.8, "in_ωB97M-V": {"set_by": "the products' parting", "ΔH_kJ_per_mol": 278, "log10_of_the_prefactor_of_exp(−ΔH/RT)_per_s": 20.4}}}, "species": [{"species": "Pd(MeCp)(allyl)", "name": "(allyl)(methylcyclopentadienyl)palladium", "formula": "C9H12Pd", "spin": "singlet", "spins_tried": ["singlet", "triplet"], "starts_relaxed": {"by the learned potential": 38, "by DFT, until clearly higher": 5}, "in_PBE0-D3(BJ)": {"bonds_to_the_centre": [{"ligand": "MeCp", "count": 1, "binds": "by 5 of its 5 possible donor atoms", "distances_Å": {"Pd–C": [2.262, 2.287, 2.288, 2.385, 2.407]}, "sum_of_those_bonds'_orders": 0.74, "ligand's_intrinsic_charge_e": -0.49}, {"ligand": "allyl", "count": 1, "binds": "by 3 of its 3 possible donor atoms", "distances_Å": {"Pd–C": [2.066, 2.117, 2.122]}, "sum_of_those_bonds'_orders": 1.32, "ligand's_intrinsic_charge_e": -0.22}], "angles_degrees": {"MeCp–Pd–allyl": [175]}, "centre's_charge_e": {"intrinsic": 0.71, "Bader": 0.36}, "dipole_moment_D": 0.93, "highest_filled_level_eV": -5.39, "orbital_gap_eV": 4.35, "zero_point_energy_kJ_per_mol": 477.4, "entropy_at_298_K_J_per_mol_K": 428, "strongest_harmonic_infrared_bands_[cm⁻¹,km/mol]": [[568, 20], [792, 73], [1401, 28], [3042, 37], [3139, 26]], "atoms_Å": "Pd 0.000 0.000 0.000; C 1.098 -1.015 1.731; C 0.460 -2.025 0.960; C 1.136 -3.163 0.272; C -0.958 -1.887 1.147; C -1.189 -0.755 1.925; C 0.086 -0.179 2.254; H 2.163 -0.888 1.848; H 0.569 -3.496 -0.598; H 1.233 -4.017 0.949; H 2.137 -2.887 -0.060; H -1.706 -2.533 0.712; H -2.150 -0.357 2.212; H 0.240 0.690 2.875; C -0.152 1.983 -0.741; C -0.513 1.028 -1.717; C 0.468 0.072 -2.063; H -0.915 2.626 -0.320; H 0.858 2.379 -0.719; H -1.545 0.906 -2.025; H 1.512 0.364 -2.117; H 0.189 -0.776 -2.675"}}, {"species": "Pd(MeCp)", "name": "(methylcyclopentadienyl)palladium", "formula": "C6H7Pd", "spin": "doublet", "⟨S²⟩_in_ωB97M-V": 0.754, "spins_tried": ["doublet", "quartet"], "starts_relaxed": {"by the learned potential": 30, "by DFT, until clearly higher": 2}, "in_PBE0-D3(BJ)": {"bonds_to_the_centre": [{"ligand": "MeCp", "count": 1, "binds": "by 5 of its 5 possible donor atoms", "distances_Å": {"Pd–C": [2.328, 2.339, 2.348, 2.369, 2.378]}, "sum_of_those_bonds'_orders": 0.99, "ligand's_intrinsic_charge_e": -0.49}], "centre's_charge_e": {"intrinsic": 0.49, "Bader": 0.27}, "centre's_intrinsic_spin_population": 0.52, "dipole_moment_D": 1.33, "highest_filled_level_eV": -4.89, "orbital_gap_eV": 2.57, "zero_point_energy_kJ_per_mol": 284.2, "entropy_at_298_K_J_per_mol_K": 377, "strongest_harmonic_infrared_bands_[cm⁻¹,km/mol]": [[763, 102], [1039, 19], [1043, 20], [1504, 17], [3035, 29]], "atoms_Å": "Pd 0.000 0.000 0.000; C -1.794 -0.543 1.464; C -2.317 -0.102 0.204; C -3.211 -0.889 -0.689; C -1.991 1.283 0.052; C -1.193 1.657 1.142; C -1.073 0.518 2.023; H -1.929 -1.526 1.888; H -3.137 -0.555 -1.724; H -2.976 -1.954 -0.654; H -4.256 -0.776 -0.382; H -2.301 1.914 -0.766; H -0.779 2.636 1.325; H -0.552 0.511 2.968"}}, {"species": "allyl", "name": "allyl radical", "formula": "C3H5", "smiles": "[CH2]C=C", "spin": "doublet", "⟨S²⟩_in_ωB97M-V": 0.783}], "notes_on_the_results": {"doubts": ["ωB97M-V's reaction energy is 49 kJ/mol below CCSD(T)'s 345 (both electronic), so the main value is unsure.", "The DFT code warned of allyl in CCSD(T) (reference not lowest), so that method's value is less sure."]}, "run_times": ["search over shapes, conformers and spins, with the learned potential OrbMol-v2, 3 runs (8 to 22 atoms): 24 to 127 s each on 4 vCPUs (AMD EPYC, Intel Xeon).", "PBE0-D3(BJ) relaxations and vibrations, in the DFT code, 2 runs (14 to 22 atoms): 290 to 797 s each on 8 vCPUs (AMD EPYC).", "single points in four functionals, with PBE0's charges and bond orders, in the DFT code, 2 runs (14 to 22 atoms): 282 to 468 s each on 8 vCPUs (AMD EPYC).", "PBE0-D3(BJ) relaxations and vibrations, in the DFT code (8 atoms): 36 s on 4 vCPUs (AMD EPYC).", "single points in four functionals, with PBE0's charges and bond orders, in the DFT code (8 atoms): 14 s on 4 vCPUs (AMD EPYC).", "PBE0 single points without and with spin–orbit coupling, in the DFT code (22 atoms): 37 s on 8 vCPUs (Intel Xeon).", "CCSD(T) in a triple-zeta basis, and MP2 in a quadruple-zeta one, in the DFT code (22 atoms): 27 s on one H200.", "PBE0 single points without and with spin–orbit coupling, in the DFT code, 2 runs (8 to 14 atoms): 6 to 218 s each on 4 vCPUs (AMD EPYC).", "CCSD(T) in a triple-zeta basis, and MP2 in a quadruple-zeta one, in the DFT code, in which at least one calculation stopped for want of memory (14 atoms): 364 s on 16 vCPUs (AMD EPYC).", "CCSD(T) in a triple-zeta basis, and MP2 in a quadruple-zeta one, in the DFT code (14 atoms): 1,923 s on 32 vCPUs (Intel Xeon).", "CCSD(T) in a triple-zeta basis, and MP2 in a quadruple-zeta one, in the DFT code, 2 runs (8 atoms): 27 to 34 s each on 8 vCPUs (AMD EPYC).", "PBE0-D3(BJ) single points of the two unrelaxed fragments, in the DFT code (14 atoms): 24 s on 8 vCPUs (AMD EPYC)."]}